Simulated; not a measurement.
{"formula": "Li6NI3", "space_group": "I4/m", "property": "effective masses", "method": {"name": "r²SCAN without spin–orbit coupling or phonons, as the bare bands' conductivity masses, averaged over each edge's carriers at 300 K", "program": "The DFT code and BoltzTraP2 26.3.1", "known_error": "We have no test on bands as narrow as its holes', whose masses depend strongly on the functional, and whose real carriers often hop as small polarons, while in our tests the electrons' masses of 12 semiconductors were 8% off HSE06's."}, "notes": ["A carrier's mass is the harmonic mean over directions.", "The distance to the next band is the least at one k-point, among the states within 0.1 eV of the edge.", "Coordinates of k are in the reciprocal axes of the conventional cell.", "The remaining notes are on the crystal's structure and ground state.", "The gap in r²SCAN is typically 20 to 30% too narrow, by our tests."], "caution": "The crystal's structure or ground state is in some doubt; see the notes after the results.", "structure": {"cell": {"a": 6.713, "c": 9.568}, "sites": [["Li", "4e", 0, 0, 0.2007], ["Li", "8h", 0.1163, 0.2629, 0], ["N", "2a", 0, 0, 0], ["I", "2b", 0, 0, 0.5], ["I", "4d", 0, 0.5, 0.25]], "relaxed_in": "r²SCAN", "starting_structure": "a calculated one from the Materials Project"}, "values": {"electron_mass_mₑ": 0.35, "electron_masses_by_direction_mₑ": {"in the ab plane": 0.39, "along c": 0.29}, "electron_density_of_states_mass_mₑ": 0.35, "effective_density_of_conduction_states_at_300_K_per_cm3": 5.1e+18, "conduction_bottom_at": "Γ", "distance_to_the_next_conduction_band_eV": 0.31, "hole_mass_mₑ": 5.0, "hole_masses_by_direction_mₑ": {"in the ab plane": 4.7, "along c": 5.7}, "hole_density_of_states_mass_mₑ": 5.1, "effective_density_of_valence_states_at_300_K_per_cm3": 2.9e+20, "valence_top_at": "zone-boundary point k = (0.5, 0.5, 0)", "distance_to_the_next_valence_band_eV": 0.0}, "ground_state": {"method": "r²SCAN", "program": "dft", "energy_above_hull_meV_per_atom": 15, "magnetic_order": "none"}, "notes_on_the_results": {"notes": ["The remaining notes are on the crystal's structure and ground state.", "The crystal's relaxation began in space group Cm with 10 atoms in the primitive cell, and ended within 0.03 Å of the higher symmetry of space group I4/m.", "The competing phase LiI in space group P6_3mc has its ions in tetrahedra, and isn't the usual form, which is rock salt."]}, "run_times": {"this_property": ["r²SCAN single point with band energies (10 atoms, 48 k-points, bands at 68 k-points): 29 s on 4 vCPUs (Intel Xeon).", "r²SCAN single point with band energies, 5 runs (10 atoms, 48 k-points): from 8 s (bands at 107 k-points) to 51 s (bands at 320 k-points) on 16 vCPUs, summing to 1.8 min.", "BoltzTraP2, band interpolation and Boltzmann transport (10 atoms, 5 bands, 691 irreducible k-points): 25 s on 4 vCPUs (Intel Xeon).", "Together these used 33 vCPU-minutes."]}}